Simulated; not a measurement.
{"title": "F• breaking the Ge–Si back bond of (*Si)₂GeF₂, from the Ge side, on Si(100)-(2×1), with one F on each dimer atom (after 1 F₂)", "sort": "a radical's attack on a back bond", "process": "chemical etching, by neutral molecules or atoms in a vacuum, with no ions, light or solvent", "equation": "(*Si)₂GeF₂ + F(g) → Ge49–F83–Si41, with the radical bridging the two atoms whose bond has parted, but nearer Si41 (1.78 Å) than Ge49 (1.92 Å)", "notation": "A star marks an atom that is bound to the rest of the solid, a dot a dangling bond, and (g) one molecule or atom in the gas.", "surface": "Si(100)-(2×1), with one F on each dimer atom. Ge took the place of the reacting Si atom. The surface had already been through (*Si)₂(*SiF)GeF + F₂(g) → (*Si)₂GeF₂ + *SiF₂. Each earlier step gave the lowest such product that a search found, whatever its barrier.", "molecules": ["F, fluorine atom"], "series": [{"series": "A radical breaks one of a surface atom's bonds (the etchant: F; the surface: Si(100)-(2×1), with one F on each dimer atom; the site: 1; the bond: to *Si (a back bond); the atom's end groups: F₂; the atom's bonds to the solid: 2; the atom that the radical attacks: the reacting one; the earlier steps: 1 × F₂)", "what_changes": "the reacting element", "here": "Ge"}, {"series": "A radical breaks one of a surface atom's bonds (the etchant: F; the surface: Si(100)-(2×1), with one F on each dimer atom; the site: 1; the atom's end groups at first: F; the atom that the radical attacks: the reacting one; the reacting element: Ge; the kind of bond: one to the solid; the earlier steps' gas: F₂)", "what_changes": "the number of earlier steps on that atom, and where an atom has unlike bonds the one that breaks", "here": "1, (*Si)₂GeF₂, bond to *Si (a back bond)"}, {"series": "A radical breaks one of a surface atom's bonds (the etchant: X; the surface: Si(100)-(2×1), with one X on each dimer atom; the site: 1; the bond: to *Si (a back bond); the atom's end groups: X₂; the atom's bonds to the solid: 2; the atom that the radical attacks: the reacting one; the earlier steps: 1 × X₂; the reacting element: Ge)", "what_changes": "the halogen X", "here": "F"}], "method": {"slab": "The slab was cut from the bulk crystal, with 7 atomic layers and an H-capped back. The lowest 2 layers and their H are held. For this record DFT relaxed all but the 32 held atoms of the slab's 82 (GeSi₅₅H₁₆F₁₀), in a periodic cell of 10.87 by 10.87 Å at 90° (1.18 nm²) that is 25 Å high.", "dft": "Plane-wave PAW DFT, with a cutoff of 570 eV (around which the plane waves fade out), a 2×2 mesh of k-points shifted from Γ by 0.5 and 0.5 of a step, Gaussian smearing of 0.01 eV and a dipole correction. Each gas is one molecule in a box, at the same cutoff. Structures were converged on r²SCAN+rVV10's own forces, to 0.03 eV/Å unless a doubt says otherwise, by our optimiser, in which a learned potential only chooses the next point. Each energy is then a single point with a search for lower electronic states, magnetic ones included. The values in HSE06-D3(BJ), rev-vdW-DF2 and RPBE are such single points on r²SCAN+rVV10's structures, and not those methods' own minima or saddles. RPBE has no dispersion term, so can put a state that dispersion binds, as it does a large adsorbed molecule, far too high.", "search": "Paths were searched with the potential PET-MAD (PET-MAD-S 1.6, learned from r²SCAN without spin), with D3(BJ) added. From 2 choices of reacting atoms it relaxed 112 poses with the bonds half made, tried to climb from 8 of them to saddles, and drove the bonds from 26 other starts, and found 30 paths, repeats included. 4 of the lowest paths were then tried in DFT. A path, or another reaction altogether, may exist. Beside those counts, a second search from 24 new starts, with another learned potential, offered DFT one further path. Paths that begin after some other reaction were refused. Products with no other broken bond were also sought from every side of the bond. In a further try DFT led the etchant to the bond along 5 open lines, which PET-MAD had helped to choose. On a line, one of the etchant's atoms was held near points 0.2 Å apart while the rest relaxed roughly, and was then let go. Saddles were sought freely from the humps of any line that ended as asked. Of 5 starts, 5 gave the step's new bonds with no other change, and none took the etchant to another atom or bond. That gave no whole path that could be used.", "zero_point_terms": "They are harmonic, from the vibrations of 9 atoms at and around the reacting bonds, with all the others held.", "warnings": "The optimiser's points go through the program's interface for dynamics, which can warn of a trajectory's energy whenever the search jumps to an unrelated structure. A real change of electronic state at a given structure shows against its single point, and is then listed as a doubt."}, "known_errors": ["For five abstractions of H from silanes and germane by H or Br atoms in the gas, whose measured activation energies are 0.03 to 0.22 eV, r²SCAN+rVV10 and HSE06-D3(BJ) gave no barrier, and CCSD(T) on r²SCAN+rVV10's paths was 67% too low, so all missed our mark. The highest step of one atom's removal didn't predict the measured activation energies of eight whole etches of Si and SiO₂, and missed our mark. Three of those, all by halogens or their atoms, had a stage for which no path to a stable product was found, and the other five were off by 0.8 eV on average (about 80%).", "In a random 44 steps with a whole barrier, a harder search from another seed moved that by a mean 0.04 eV (3%), and lowered no highest saddle by over 0.05 eV, but in two it found only a barrier 0.3 or 0.5 eV (5 or 48%) higher. Of eight with a partial or stray path, it lowered one by 1.05 eV (75% of those barriers' mean). Of 11 with no barrier, it gave a saddle in one. ", "Energies are electronic ones, extrapolated to no smearing, with no zero-point, thermal or entropy terms and no spin–orbit coupling. They hold for this slab and coverage, and the slab's size wasn't varied for this case.", "A surface that earlier steps prepared may not be in its lowest form. ", "So the lack of a path doesn't show that this step is hard."], "doubts": ["Semilocal DFT spreads an unpaired electron too widely, which usually lowers a radical's barriers, and can remove them.", "Some of these results are doubtful; see the notes after them."], "reacting_bonds": {"mechanism_searched": "The radical binds to the reacting Ge atom, and the bond parts. An attack on the bond's other atom is another step.", "where_the_product's_search_began": "directly", "bonds_to_form": ["Ge49–F83"], "bonds_to_break": ["Ge49–Si41"]}, "outcome": "No path for this step was found, so the barrier is unknown. The search ended thus: “The etchant had already reacted where the path began.” The product is the lowest that a separate search with the potential found, relaxed by DFT. That was the first search's, and a lower one was then found.", "values": [{"quantity": "barrier", "definition": "No path was found.", "eV": null}, {"quantity": "reaction energy", "definition": "The energy of the surface after the step less that of the reactants apart. It's negative where the step releases energy.", "eV": {"r²SCAN+rVV10": -2.69, "HSE06-D3(BJ)": -2.35, "rev-vdW-DF2": -2.92, "RPBE": -2.39}, "agreement": "The slab's 3 methods with dispersion agree on the sign, and span 0.57 eV, or 21% of r²SCAN+rVV10's value. RPBE, without dispersion, has the same sign as r²SCAN+rVV10.", "zero_point_term_to_add_eV": {"r²SCAN+rVV10": 0.05}}, {"quantity": "reaction energy to the lowest product found", "definition": "The step's energy, to the lowest product found, which DFT had met while it tried other paths or forms, at this or a like site, and relaxed again here. No path to that product is given. This case's series take this value. Its route or site: directly. In it Si41 is bonded to Si37, Si50 and Si34; Ge49 is bonded to F81, F73, F83 and Si48; F83 is bonded to Ge49. Unlike in the equation, its radical doesn't bridge the parted bond.", "eV": {"r²SCAN+rVV10": -3.09, "HSE06-D3(BJ)": -2.84, "rev-vdW-DF2": -3.21, "RPBE": -2.84}, "agreement": "The slab's 3 methods with dispersion agree on the sign, and span 0.37 eV, or 12% of r²SCAN+rVV10's value. RPBE, without dispersion, has the same sign as r²SCAN+rVV10."}], "notes": ["HSE06-D3(BJ)'s values are less sure, since the program warned of the surface after the step (gap may close).", "In HSE06-D3(BJ) the atoms' moments differ much from r²SCAN+rVV10's in the surface after the step."], "states": {"about": "All of these are r²SCAN+rVV10's, unless a key names another method. An atom's number is its place in the cell, and a bonded neighbour is any atom within about 1.3 times the sum of the covalent radii, which at a saddle can be a mere contact. Energies count from the surface before the step, with any arriving gas far away. Bader's charges are left out where their basins were doubtful, and on a slab with covalent bonds between like atoms, where their signs can mislead. Löwdin's are on another scale, and are too positive by the electrons that their orbitals miss, as their mean shows. Atoms' moments are Hirshfeld's. A slab's gap and edges are those of the whole thin slab at its k-points, surface states and underside included, so they aren't the material's own. Those points omit Γ, so they can overstate even the slab's gap, and serve only to compare states. The dipole is the whole cell's, and is positive where its positive end is on top.", "in_order": [{"state": "the surface before the step", "is": "a minimum", "lengths_Å": {"Ge49–Si41": 2.39}, "bonded_neighbours_Å": {"Si41": "Si50 2.35, Si37 2.35, Si34 2.37, Ge49 2.39", "Ge49": "F81 1.72, F73 1.77, Si48 2.39, Si41 2.39"}, "loewdin_charges_e": {"Si41": -0.05, "Ge49": 1.04, "mean of all atoms": 0.04}, "gap_eV": {"r²SCAN+rVV10": 1.43, "HSE06-D3(BJ)": 1.89}, "band_edges_from_the_vacuum_eV": {"r²SCAN+rVV10": {"highest_filled": -6.88, "lowest_empty": -5.45}, "HSE06-D3(BJ)": {"highest_filled": -7.26, "lowest_empty": -5.37}}, "dipole_e_Å": -1.13}, {"state": "the arriving gas", "is": "an atom of F", "bonded_neighbours_Å": {"F83": "none"}, "loewdin_charges_e": {"F83": 0.0, "mean of all atoms": 0.0}, "moments_muB": {"molecule": 1.0, "F83": 1.0}}, {"state": "the surface after the step", "is": "a minimum", "energy_eV": -2.69, "lengths_Å": {"Ge49–F83": 1.92, "Ge49–Si41": 3.48}, "bonded_neighbours_Å": {"Si41": "F83 1.78, Si50 2.33, Si37 2.34, Si34 2.35", "Ge49": "F81 1.70, F73 1.72, F83 1.92, Si48 2.38", "F83": "Si41 1.78, Ge49 1.92"}, "loewdin_charges_e": {"Si41": 0.45, "Ge49": 1.38, "F83": -0.41, "mean of all atoms": 0.05}, "gap_eV": {"r²SCAN+rVV10": 0.0, "HSE06-D3(BJ)": 0.14}, "band_edges_from_the_vacuum_eV": {"HSE06-D3(BJ)": {"highest_filled": -5.22, "lowest_empty": -5.08}}, "dipole_e_Å": -0.92, "other_bonds_since_the_reactants": "Si41–F83 formed"}]}, "structures": {"about": "Positions in Å of the reacting groups and the atoms that hold them, with the vacuum along +z. The minima and saddles are r²SCAN+rVV10's. The slab is periodic in its plane, so two bonded atoms may be printed a cell apart.", "the surface before the step": "Si34 2.73 8.18 12.45; Si37 5.42 5.41 12.29; Si41 4.19 6.82 13.72; Si48 1.33 3.96 13.72; Ge49 2.59 5.56 14.98; Si50 5.98 7.68 14.97; F73 1.35 6.80 15.22; F81 2.92 5.23 16.64", "the surface after the step": "Si34 2.69 8.17 12.46; Si37 5.42 5.40 12.29; Si41 4.30 6.93 13.65; Si48 1.24 3.86 13.58; Ge49 1.99 5.08 15.49; Si50 6.05 7.74 14.95; F73 1.03 6.50 15.69; F81 2.36 4.72 17.10; F83 3.54 6.12 15.04"}, "notes_on_the_results": {"doubts": ["One of the potential's lowest adsorbed complexes reacted as DFT relaxed it, by this step or another, so there may be a way with no barrier.", "In the surface after the step the total moment doesn't fit the number of electrons, since levels are partly filled over the k-points. That is no true spin state of one reacting site."]}, "run_times": ["r²SCAN+rVV10 relaxation, with the learned potential PET-MAD choosing the steps, 10 runs (80 to 83 atoms): 28 to 1,370 s each on 16 vCPUs (AMD EPYC, Intel Xeon 6975P-C).", "r²SCAN+rVV10 single point, with a search for lower electronic states, 12 runs (80 to 83 atoms): 47 to 936 s each on 16 vCPUs (AMD EPYC, AMD EPYC 9755, Intel Xeon).", "search for the lowest product with the learned potential PET-MAD and D3(BJ), 2 runs (82 to 83 atoms): 330 to 406 s each on 16 vCPUs (AMD EPYC).", "r²SCAN+rVV10 relaxation of a molecule in the DFT code, with the learned potential PET-MAD choosing the steps, 2 runs (1 to 2 atoms): 16 to 19 s each on 8 vCPUs (AMD EPYC).", "r²SCAN+rVV10 single point of a molecule in the DFT code, with a search for lower electronic states, 2 runs (1 to 2 atoms): 18 to 22 s each on 8 vCPUs (AMD EPYC).", "relaxations with the learned potential PET-MAD and D3(BJ) (82 atoms): 217 s on 8 vCPUs (AMD EPYC).", "search for the step's paths with the learned potential PET-MAD and D3(BJ), 2 runs (83 atoms): 342 to 2,938 s each on 16 vCPUs (AMD EPYC, Intel Xeon).", "starts for a second search with the learned potential PET-MAD and D3(BJ), 2 runs (83 atoms): 91 to 165 s each on 8 vCPUs (AMD EPYC).", "searches for saddles and their ends with a learned potential, and not DFT, 2 runs (83 atoms): 10 to 56 s each on one shared H100.", "single points on a second search's paths with the learned potential PET-MAD and D3(BJ), 2 runs (83 atoms): 33 to 42 s each on 4 vCPUs (AMD EPYC).", "r²SCAN+rVV10 search for saddles and their ends in the DFT code, with the learned potential PET-MAD choosing the steps, 3 runs (83 atoms): 2,684 to 3,425 s each on 16 vCPUs (AMD EPYC, Intel Xeon).", "rev-vdW-DF2 single point of a molecule in the DFT code, with a search for lower electronic states (1 atoms): 17 s on 8 vCPUs (AMD EPYC).", "RPBE single point of a molecule in the DFT code, with a search for lower electronic states (1 atoms): 8 s on 8 vCPUs (AMD EPYC).", "HSE06-D3(BJ) single point of a molecule in the DFT code, with a search for lower electronic states (1 atoms): 10 s on 8 vCPUs (AMD EPYC).", "rev-vdW-DF2 single point, with a search for lower electronic states, 4 runs (82 to 83 atoms): 49 to 202 s each on 16 vCPUs (AMD EPYC, AMD EPYC 9755).", "RPBE single point, with a search for lower electronic states, 4 runs (82 to 83 atoms): 49 to 133 s each on 16 vCPUs (AMD EPYC, AMD EPYC 9755, Intel Xeon).", "HSE06-D3(BJ) single point, with a search for lower electronic states, 3 runs (82 to 83 atoms): 17 to 21 s each on one H200.", "r²SCAN+rVV10 force constants by finite differences in the DFT code, 4 runs (82 to 83 atoms): 206 to 1,267 s each on 16 vCPUs (AMD EPYC).", "r²SCAN+rVV10 force constants by finite differences in the DFT code (1 atoms): 24 s on 8 vCPUs (AMD EPYC).", "single points of a molecule or a capped cluster in HSE06-D3(BJ), ωB97M-V, r²SCAN+rVV10, in a triple-zeta basis, in the DFT code, 3 runs (1 to 28 atoms): 3 to 48 s each on 8 vCPUs (AMD EPYC).", "CCSD(T) of a molecule or a capped cluster in a triple-zeta basis, with MP2 in a quadruple-zeta one, in the DFT code, 2 runs (27 to 28 atoms): 256 to 1,228 s each on 32 vCPUs (AMD EPYC, Intel Xeon).", "CCSD(T) of a molecule or a capped cluster in a triple-zeta basis, with MP2 in a quadruple-zeta one, in the DFT code (1 atoms): 5 s on 8 vCPUs (AMD EPYC).", "search for open lines to the bond with the learned potential PET-MAD and D3(BJ) (83 atoms): 971 s on 16 vCPUs (Intel Xeon).", "r²SCAN+rVV10 search for a direct attack in the DFT code, with the learned potential PET-MAD choosing the steps, 5 runs (83 atoms): 1,145 to 3,510 s each on 16 vCPUs (AMD EPYC, Intel Xeon).", "search for an intact product with the learned potential PET-MAD and D3(BJ) (83 atoms): 523 s on 16 vCPUs (AMD EPYC).", "HSE06-D3(BJ) single point, with a search for lower electronic states (83 atoms): 16 s on one H100."]}